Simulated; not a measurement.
{"formula": "Ag2RuF6", "space_group": "C2/m", "property": "Bader charges", "method": {"name": "r²SCAN, with Bader's analysis of the density", "program": "our DFT code", "known_error": "In our tests on over 100 crystals, our DFT code's and VASP's mean charges of an element differed by 0.01 e in the median, and by about 0.3 e at most, in perchlorates, where our DFT code's match a calculation with all the electrons."}, "notes": ["A Bader charge is not an oxidation state: in a salt it's usually smaller, and in an alloy it also counts how the atoms share the space.", "Our own script averages the atoms' charges, and gives any maximum of the density on a bond between two like atoms of a non-metal or metalloid to those atoms.", "The remaining notes are on the crystal's structure and ground state.", "r²SCAN can choose the wrong magnetic order, or give one to a crystal that really has none."], "caution": "The crystal's structure or ground state is in some doubt; see the notes after the results.", "values": {"mean_charges_e": {"Ag": 0.84, "Ru": 2.19, "F": -0.65}, "mean_basin_volumes_Å3": {"Ag": 18.6, "Ru": 10.7, "F": 14.1}}, "structure": {"cell": {"a": 5.8, "b": 9.318, "c": 4.917, "beta": 94.96}, "sites": [["Ag", "4g", 0, 0.3472, 0], ["Ru", "2c", 0, 0, 0.5], ["F", "4i", 0.2637, 0, 0.2989], ["F", "8j", 0.1436, 0.1479, 0.7407]], "relaxed_in": "r²SCAN", "starting_structure": "a calculated one, made by putting other elements into a structure from the Materials Project or the Crystallography Open Database and relaxing it with the learned potential PET-OMat"}, "ground_state": {"method": "r²SCAN", "program": "our DFT code", "energy_above_hull_meV_per_atom": 0, "magnetic_order": "antiferromagnetic", "kind_of_order_is_decided_in_this_method": false}, "notes_on_the_results": {"notes": ["The remaining notes are on the crystal's structure and ground state.", "The magnetic order is undecided, since the lowest states are too close to rank with confidence.", "The gap depends on the order: in r²SCAN and on the same k-points, another state, with a net moment of 2.0 μB per formula unit, has a gap that is 0.12 eV narrower.", "Without a U, the gap in r²SCAN of a compound with moments on an open d shell can be several times too narrow.", "The ground state leaves out spin–orbit coupling, which is strong on Ru, and can change or remove the moments, and with them the order and any gap."]}, "run_times": {"this_property": ["Our DFT code, r²SCAN single point with Bader charges (18 atoms, 162 k-points, spin-polarised): 55 s on 16 vCPUs (AMD EPYC)."]}}